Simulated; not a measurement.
{"molecule": "La(NH2)(NMe2)2", "what": "How amidobis(dimethylamido)lanthanum ionises, takes up an electron and breaks into ions, in the gas", "formula": "C4H14LaN3", "ligands": {"NH2": "amido", "NMe2": "dimethylamido"}, "about": "Each species is calculated as one molecule in vacuum, in its lowest form found. Molecules are chosen to fill series, and some have never been made.", "series": ["The ions of M(NH2)(NMe2)2, in the gas", "The ions of La(NMe2)2X, in the gas", "The ions of La(NH2)X2, in the gas", "The ions of La(NH2)₃₋ₙ(NMe2)ₙ, in the gas", "Ions by the loss of NH2 from M(NH2)(NMe2)2, in the gas", "Ions by the loss of X from La(NMe2)2X, in the gas", "Ions by the loss of NH2 from La(NH2)X2, in the gas", "Ions by the loss of NMe2 from M(NH2)(NMe2)2, in the gas", "Ions by the loss of NMe2 from La(NMe2)2X, in the gas", "Ions by the loss of X from La(NH2)X2, in the gas"], "method": {"program": "PySCF 2.15.1, with density fitting. Our own code converges most of its orbitals, by direct minimisation, moves the atoms, and does some of its sums in a faster order.", "structures": "Relaxed in ωB97X-D3(BJ) and def2-TZVP (def2-SVP on C and H past 12 atoms), with core potentials beyond Kr, and with diffuse s and p functions for an anion. Differences of its forces gave the harmonic vibrations. Hirshfeld's charges and spins rest on spherical, spin-restricted Hartree–Fock atoms in their ground configurations, with fractional fillings.", "search": "A neutral's shapes, conformers and spins were searched with the learned potential OrbMol-v2, and then with DFT. Each ion was relaxed in its likely spins, first in def2-SVP, from the neutral's structure, from forms that the potential proposed and, with up to 8 atoms, from stretched and bent ones. NMe2⁺ also started with a hydrogen moved on to the radical's N, O or S. An ion is given in the lowest form that any start reached, even if its bonds changed. Other isomers weren't searched for, and may lie lower.", "energies": "Differences of single points on those structures, with all electrons and scalar relativity (X2C), in x2c-TZVPPall with diffuse s, p and d functions (on H, x2c-TZVPall with a diffuse s). Each electronic state is the lowest found in ωB97X-D3(BJ), and the other methods start from it. Open shells are unrestricted, and so is a singlet where that was found to lower it. The main method is ωB97M-V, whose VV10 term is added after convergence, and B2GP-PLYP is a double hybrid. Each species has the spin that is lowest in ωB97M-V, unless all three other functionals put another lower. PBE0, and r²SCAN more so, tend to spread a hole or an extra electron too widely, which makes such ions too stable. An anion counts only if it holds its electron, in ωB97M-V and at its own structure, since the energy of one that doesn't depends on the basis.", "CCSD(T)": "On BHandHLYP's determinant of the same state, in x2c-QZVPPall with diffuse s to f functions (on H, x2c-TZVPPall with diffuse s and p). The empty orbitals are cut to the natural ones with fillings over about 10⁻⁴, and MP2 adds the rest. The valence is correlated, with the outer core of groups 1 to 12 and the filled d shell of groups 13 and 14. It isn't extrapolated to a complete basis.", "shared_terms": "Every method's value includes the same spin–orbit shift, from two-component X2C with Boettger's screening, in a split-valence basis, with 30% exact and 70% non-collinear Slater exchange, whose spin part is scaled where a transition metal's spin would otherwise change. In tests that scaling itself lowered a state by up to 0.14 eV (2% of an ionisation energy), and which states had it isn't recorded. The shift can also miss much of a degenerate level's lowering, which matters most in small radicals of heavy metals. Adiabatic values and thresholds are for 0 K, with the same unscaled zero-point energies. Vertical ones have none. An affinity is positive where the anion lies below the neutral.", "neutrals_whose_search_was_refined_in_PBE0-D3(BJ)_in_dft": ["La(NH2)(NMe2)2", "La(NMe2)2", "NH2", "NMe2"]}, "checks_against_measurements": ["On 24 measured vertical ionisation energies of transition metals' compounds (d⁰ and d¹⁰ halides and oxides, metallocenes and two carbonyls), ωB97M-V is off by a mean of 0.22 eV (2.3%), which passes the limit of 5% that was set beforehand, as do its trends. It had no case like this one, so this counts as unchecked.", "On 23 measured adiabatic ionisation energies of transition metals' compounds (small oxides, carbonyls, Cp compounds and three monofluorides), ωB97M-V is off by a mean of 0.22 eV (2.9%), which passes the limit of 5% that was set beforehand, as do its trends. It had no case like this one, so this counts as unchecked.", "On 36 measured adiabatic electron affinities of transition metals' compounds (mostly oxides and carbonyls, with only two halides), ωB97M-V is off by a mean of 0.20 eV (9.8%), which passes the limit of 12% that was set beforehand, as do its trends. It had no case like this one, so this counts as unchecked.", "On 14 measured vertical detachment energies (two thirds of them of metal halides' closed-shell anions), ωB97M-V is off by a mean of 0.13 eV (2.7%), but that is too few to judge. It gave no value for 1 more. Its mean signed error is -2.0%, and its largest is 0.22 eV. Its differences between related molecules are 17% off, and 5 of the 5 that are clearly not zero have the right sign. The other methods' mean errors are PBE0-D3(BJ) 11.1% on 14, r²SCAN-D4 15.0% on 14, B2GP-PLYP-D3(BJ) 5.4% on 14, CCSD(T) 1.2% on 14.", "On 16 measured thresholds of dissociative ionisation (of halomethanes, three hydrides and three carbonyls), ωB97M-V is off by a mean of 0.25 eV (2.1%), which passes the limit of 3% that was set beforehand, as do its trends. It had no case like this one, so this counts as unchecked.", "Vertical affinities and the other thresholds have no check of their own."], "check_of_the_search": "120 of these molecules, of up to 25 atoms, were drawn at random and calculated again from other starts, with twice the search. Of 63 main-group ones, 59 kept their ionisation energies and adiabatic affinity within 0.05 eV (about 0.5% of an ionisation energy), and in 1 a value changed by over 0.2 eV or only one search found the ion. Of 57 with a transition metal, 54 kept their ionisation energies and adiabatic affinity within 0.05 eV (about 0.5% of an ionisation energy), and in none a value changed by over 0.2 eV or only one search found the ion.", "check_in_a_second_code": "Psi4 1.11 repeated ωB97M-V's single points for 56 small molecules drawn at random, from its own first guess and with no search for the electronic state. Of 99 adiabatic ionisation energies and affinities, 88 agree within 0.02 eV (about 0.2% of an ionisation energy, or 1% of an affinity), and 9 differ by over 0.1 eV. In 8 of those Psi4's total energies are the higher, as they would be if it stopped in a higher state. The median difference is 0.3 meV. ", "ionisation": {"vertical_ionisation_energy": {"eV": {"ωB97M-V": 7.31, "PBE0-D3(BJ)": 6.8, "r²SCAN-D4": 6.51, "B2GP-PLYP-D3(BJ)": 7.28, "CCSD(T)": 7.3}, "agreement": "They agree on its sign, and span 0.80 eV (11% of ωB97M-V's).", "of_which_eV": {"spin–orbit": 0.0}}, "adiabatic_ionisation_energy": {"eV": {"ωB97M-V": 6.65, "PBE0-D3(BJ)": 6.51, "r²SCAN-D4": 6.38, "B2GP-PLYP-D3(BJ)": 6.65, "CCSD(T)": 6.72}, "agreement": "They agree on its sign, and span 0.34 eV (5% of ωB97M-V's).", "of_which_eV": {"zero-point": -0.01, "spin–orbit": 0.02}}, "the_ion's_relaxation_from_the_neutral's_structure_in_ωB97M-V_eV": -0.67, "the_orbital_that_is_emptied_in_ωB97M-V": {"percent_on": {"N 2p": 73, "H 1s": 18, "La 5d": 4}, "rms_radius_Å": 1.9, "without_that_electron_it_is_a": "doublet"}}, "attachment": {"vertical_electron_affinity": {"eV": {"ωB97M-V": 0.04, "PBE0-D3(BJ)": 0.23, "r²SCAN-D4": 0.27, "B2GP-PLYP-D3(BJ)": 0.16, "CCSD(T)": 0.21}, "agreement": "They leave its sign open, as one is within 0.05 eV of zero, and span 0.23 eV.", "of_which_eV": {"spin–orbit": 0.0}}, "adiabatic_electron_affinity": {"eV": {"ωB97M-V": 0.19, "PBE0-D3(BJ)": 0.32, "r²SCAN-D4": 0.36, "B2GP-PLYP-D3(BJ)": 0.29, "CCSD(T)": 0.36}, "agreement": "They agree on its sign, and span 0.17 eV (89% of ωB97M-V's).", "of_which_eV": {"zero-point": 0.06, "spin–orbit": 0.0}}, "anion's_vertical_detachment_energy": {"eV": {"ωB97M-V": 0.35, "PBE0-D3(BJ)": 0.49, "r²SCAN-D4": 0.48, "B2GP-PLYP-D3(BJ)": 0.44, "CCSD(T)": 0.5}, "agreement": "They agree on its sign, and span 0.15 eV (43% of ωB97M-V's).", "of_which_eV": {"spin–orbit": 0.0}}, "the_ion's_relaxation_from_the_neutral's_structure_in_ωB97M-V_eV": -0.09, "the_extra_electron's_orbital_in_the_relaxed_anion_in_ωB97M-V": {"percent_on": {"La 6s": 44, "La 5d": 17, "beyond the free atoms' filled and partly filled shells": 36}, "rms_radius_Å": 3.5, "without_that_electron_it_is_a": "singlet"}}, "breaking": {"a_threshold_is": "The least energy that an electron has to bring, for two parts at rest in their lowest forms. An ion can appear later than that, since no barrier or rate of breaking is calculated, and attachment happens only at the molecule's resonances, which aren't calculated either. A negative threshold means that the step gives out energy. To break a bond into neutrals or an ion pair, an electron usually has to excite the molecule first, which can take several eV more than the energy given. Only the breaks that are listed were calculated, and another, such as one within a ligand or the loss of H2 or HX, may need less.", "breaks": [{"parts": [{"species": "La(NMe2)2", "name": "bis(dimethylamido)lanthanum", "spins": {"La(NMe2)2": "doublet", "La(NMe2)2⁺": "singlet", "La(NMe2)2⁻": "singlet"}, "in_ωB97M-V_eV": {"adiabatic ionisation energy": 4.54, "adiabatic electron affinity": 0.6}}, {"species": "NH2", "name": "amino radical", "spins": {"NH2": "doublet", "NH2⁺": "triplet", "NH2⁻": "singlet"}, "in_ωB97M-V_eV": {"adiabatic ionisation energy": 11.11, "adiabatic electron affinity": 0.67}}], "thresholds": [{"bond dissociation energy at 0 K": "La(NH2)(NMe2)2 → La(NMe2)2 + NH2", "eV": {"ωB97M-V": 4.06, "PBE0-D3(BJ)": 3.84, "r²SCAN-D4": 3.77, "B2GP-PLYP-D3(BJ)": 3.93, "CCSD(T)": 3.92}, "agreement": "They agree on its sign, and span 0.29 eV (7% of ωB97M-V's).", "of_which_eV": {"zero-point": -0.12, "spin–orbit": 0.0}}, {"dissociative ionisation": "e⁻ + La(NH2)(NMe2)2 → La(NMe2)2⁺ + NH2 + 2 e⁻", "eV": {"ωB97M-V": 8.6, "PBE0-D3(BJ)": 8.46, "r²SCAN-D4": 8.37, "B2GP-PLYP-D3(BJ)": 8.55, "CCSD(T)": 8.55}, "agreement": "They agree on its sign, and span 0.23 eV (3% of ωB97M-V's).", "of_which_eV": {"zero-point": -0.09, "spin–orbit": 0.01}, "dissociation_energy_of_La(NH2)(NMe2)2⁺_into_these_in_ωB97M-V_eV": 1.95}, {"dissociative ionisation": "e⁻ + La(NH2)(NMe2)2 → La(NMe2)2 + NH2⁺ + 2 e⁻", "eV": {"ωB97M-V": 15.17, "PBE0-D3(BJ)": 14.94, "r²SCAN-D4": 14.85, "B2GP-PLYP-D3(BJ)": 15.01, "CCSD(T)": 15.04}, "agreement": "They agree on its sign, and span 0.32 eV (2% of ωB97M-V's).", "of_which_eV": {"zero-point": -0.18, "spin–orbit": 0.0}, "dissociation_energy_of_La(NH2)(NMe2)2⁺_into_these_in_ωB97M-V_eV": 8.52}, {"dissociative attachment": "e⁻ + La(NH2)(NMe2)2 → La(NMe2)2⁻ + NH2", "eV": {"ωB97M-V": 3.47, "PBE0-D3(BJ)": 3.33, "r²SCAN-D4": 3.33, "B2GP-PLYP-D3(BJ)": 3.36, "CCSD(T)": 3.17}, "agreement": "They agree on its sign, and span 0.30 eV (9% of ωB97M-V's).", "of_which_eV": {"zero-point": -0.16, "spin–orbit": 0.02}, "dissociation_energy_of_La(NH2)(NMe2)2⁻_into_these_in_ωB97M-V_eV": 3.65}, {"dissociative attachment": "e⁻ + La(NH2)(NMe2)2 → La(NMe2)2 + NH2⁻", "eV": {"ωB97M-V": 3.39, "PBE0-D3(BJ)": 3.3, "r²SCAN-D4": 3.24, "B2GP-PLYP-D3(BJ)": 3.28, "CCSD(T)": 3.19}, "agreement": "They agree on its sign, and span 0.20 eV (6% of ωB97M-V's).", "of_which_eV": {"zero-point": -0.13, "spin–orbit": 0.0}, "dissociation_energy_of_La(NH2)(NMe2)2⁻_into_these_in_ωB97M-V_eV": 3.58}, {"ion pair": "e⁻ + La(NH2)(NMe2)2 → La(NMe2)2⁺ + NH2⁻ + e⁻", "eV": {"ωB97M-V": 7.93, "PBE0-D3(BJ)": 7.92, "r²SCAN-D4": 7.84, "B2GP-PLYP-D3(BJ)": 7.9, "CCSD(T)": 7.83}, "agreement": "They agree on its sign, and span 0.10 eV (1% of ωB97M-V's).", "of_which_eV": {"zero-point": -0.1, "spin–orbit": 0.01}}]}, {"parts": [{"species": "La(NH2)(NMe2)", "name": "amido(dimethylamido)lanthanum", "spins": {"La(NH2)(NMe2)": "doublet", "La(NH2)(NMe2)⁺": "singlet", "La(NH2)(NMe2)⁻": "singlet"}, "in_ωB97M-V_eV": {"adiabatic ionisation energy": 4.62, "adiabatic electron affinity": 0.62}}, {"species": "NMe2", "name": "dimethylaminyl radical", "spins": {"NMe2": "doublet", "NMe2⁺": "singlet", "NMe2⁻": "singlet"}, "in_ωB97M-V_eV": {"adiabatic ionisation energy, to NMe2⁺ (rearranged)": 5.76, "adiabatic electron affinity": 0.47}, "notes": ["NMe2⁺ has 1 stretched or broken C–H bond (1.97 Å) and 1 new N–H contact at a bonding distance (1.02 Å).", "In the search's def2-SVP, the lowest form with the neutral's bonds is a triplet 3.2 eV higher, which may not be a minimum."]}], "thresholds": [{"bond dissociation energy at 0 K": "La(NH2)(NMe2)2 → La(NH2)(NMe2) + NMe2", "eV": {"ωB97M-V": 3.52, "PBE0-D3(BJ)": 3.33, "r²SCAN-D4": 3.23, "B2GP-PLYP-D3(BJ)": 3.5, "CCSD(T)": 3.49}, "agreement": "They agree on its sign, and span 0.29 eV (8% of ωB97M-V's).", "of_which_eV": {"zero-point": -0.09, "spin–orbit": 0.02}}, {"dissociative ionisation": "e⁻ + La(NH2)(NMe2)2 → La(NH2)(NMe2)⁺ + NMe2 + 2 e⁻", "eV": {"ωB97M-V": 8.14, "PBE0-D3(BJ)": 8.04, "r²SCAN-D4": 7.91, "B2GP-PLYP-D3(BJ)": 8.22, "CCSD(T)": 8.21}, "agreement": "They agree on its sign, and span 0.31 eV (4% of ωB97M-V's).", "of_which_eV": {"zero-point": -0.05, "spin–orbit": 0.01}, "dissociation_energy_of_La(NH2)(NMe2)2⁺_into_these_in_ωB97M-V_eV": 1.49}, {"dissociative ionisation": "e⁻ + La(NH2)(NMe2)2 → La(NH2)(NMe2) + NMe2⁺ (rearranged) + 2 e⁻", "eV": {"ωB97M-V": 9.28, "PBE0-D3(BJ)": 9.22, "r²SCAN-D4": 9.23, "B2GP-PLYP-D3(BJ)": 9.23, "CCSD(T)": 9.22}, "agreement": "They agree on its sign, and span 0.06 eV (1% of ωB97M-V's).", "of_which_eV": {"zero-point": 0.06, "spin–orbit": 0.02}, "dissociation_energy_of_La(NH2)(NMe2)2⁺_into_these_in_ωB97M-V_eV": 2.63}, {"dissociative attachment": "e⁻ + La(NH2)(NMe2)2 → La(NH2)(NMe2)⁻ + NMe2", "eV": {"ωB97M-V": 2.9, "PBE0-D3(BJ)": 2.8, "r²SCAN-D4": 2.77, "B2GP-PLYP-D3(BJ)": 2.9, "CCSD(T)": 2.71}, "agreement": "They agree on its sign, and span 0.19 eV (7% of ωB97M-V's).", "of_which_eV": {"zero-point": -0.12, "spin–orbit": 0.02}, "dissociation_energy_of_La(NH2)(NMe2)2⁻_into_these_in_ωB97M-V_eV": 3.09}, {"dissociative attachment": "e⁻ + La(NH2)(NMe2)2 → La(NH2)(NMe2) + NMe2⁻", "eV": {"ωB97M-V": 3.05, "PBE0-D3(BJ)": 2.93, "r²SCAN-D4": 2.83, "B2GP-PLYP-D3(BJ)": 3.04, "CCSD(T)": 2.97}, "agreement": "They agree on its sign, and span 0.22 eV (7% of ωB97M-V's).", "of_which_eV": {"zero-point": -0.16, "spin–orbit": 0.02}, "dissociation_energy_of_La(NH2)(NMe2)2⁻_into_these_in_ωB97M-V_eV": 3.24}, {"ion pair": "e⁻ + La(NH2)(NMe2)2 → La(NH2)(NMe2)⁺ + NMe2⁻ + e⁻", "eV": {"ωB97M-V": 7.67, "PBE0-D3(BJ)": 7.64, "r²SCAN-D4": 7.51, "B2GP-PLYP-D3(BJ)": 7.75, "CCSD(T)": 7.7}, "agreement": "They agree on its sign, and span 0.24 eV (3% of ωB97M-V's).", "of_which_eV": {"zero-point": -0.13, "spin–orbit": 0.01}}]}], "notes": ["In ωB97M-V the lowest dissociative ionisation here is e⁻ + La(NH2)(NMe2)2 → La(NH2)(NMe2)⁺ + NMe2 + 2 e⁻, at 8.14 eV. It's the lowest in the other methods too.", "In ωB97M-V the lowest dissociative attachment here is e⁻ + La(NH2)(NMe2)2 → La(NH2)(NMe2)⁻ + NMe2, at 2.90 eV. It's the lowest in the other methods too."]}, "structures": [{"species": "La(NH2)(NMe2)2", "spin": "singlet", "in_ωB97X-D3(BJ)": {"parts": [{"part": "La", "count": 1, "Hirshfeld_charge_e": 0.9}, {"part": "NH2", "count": 1, "distances_Å": {"La–N": 2.32}, "Hirshfeld_charge_e": -0.33}, {"part": "NMe2", "count": 2, "distances_Å": {"La–N": 2.298}, "Hirshfeld_charge_e": -0.28}], "angles_degrees": {"N–La–N": [119, 122]}, "zero_point_energy_eV": 5.039, "atoms_Å": "La 0.000 0.000 0.000; N 2.235 0.167 -0.600; H 2.613 0.547 -1.463; H 3.040 -0.124 -0.055; C -1.840 -1.124 2.630; N -0.540 -0.919 2.036; C 0.536 -1.372 2.888; H -2.636 -0.764 1.952; H -1.964 -0.581 3.591; H -2.053 -2.194 2.839; H 0.480 -2.457 3.119; H 1.516 -1.201 2.398; H 0.570 -0.840 3.863; C -1.170 1.329 -2.715; N -1.604 0.766 -1.457; C -3.041 0.776 -1.313; H -1.476 2.389 -2.845; H -1.557 0.774 -3.595; H -0.063 1.307 -2.787; H -3.335 0.337 -0.341; H -3.469 1.800 -1.349; H -3.556 0.188 -2.102"}}, {"species": "La(NH2)(NMe2)2⁺", "spin": "doublet", "⟨S²⟩_in_ωB97M-V": 0.76, "starts_relaxed": {"by the learned potential": 30, "by DFT": 2}, "in_ωB97X-D3(BJ)": {"parts": [{"part": "La", "count": 1, "Hirshfeld_charge_e": 1.04, "Hirshfeld_spin": 0.01}, {"part": "NH2", "count": 1, "distances_Å": {"La–N": 2.245}, "Hirshfeld_charge_e": -0.24, "Hirshfeld_spin": 0.0}, {"part": "NMe2", "count": 1, "distances_Å": {"La–N": 2.211}, "Hirshfeld_charge_e": -0.12, "Hirshfeld_spin": 0.03}, {"part": "NMe2", "count": 1, "distances_Å": {"La–N": 2.586}, "Hirshfeld_charge_e": 0.32, "Hirshfeld_spin": 0.95}], "angles_degrees": {"N–La–N": [92, 99, 111]}, "zero_point_energy_eV": 5.029, "atoms_Å": "La 0.000 0.000 0.000; N 1.950 1.098 0.182; H 2.632 0.895 0.908; H 2.328 1.885 -0.337; C 0.734 -2.117 2.526; N -0.156 -1.626 1.490; C -1.401 -2.362 1.395; H 1.020 -3.172 2.356; H 1.661 -1.520 2.549; H 0.272 -2.055 3.529; H -1.991 -2.329 2.330; H -1.250 -3.427 1.132; H -2.054 -1.931 0.602; C 1.933 -1.632 -2.503; N 0.636 -1.664 -1.874; C -0.142 -2.835 -2.183; H 2.483 -2.569 -2.301; H 1.812 -1.565 -3.602; H 2.519 -0.776 -2.144; H 0.337 -3.721 -1.723; H -0.180 -3.017 -3.272; H -1.164 -2.752 -1.787"}}, {"species": "La(NH2)(NMe2)2⁻", "spin": "doublet", "⟨S²⟩_in_ωB97M-V": 0.75, "starts_relaxed": {"by the learned potential": 30, "by DFT": 3}, "in_ωB97X-D3(BJ)": {"parts": [{"part": "La", "count": 1, "Hirshfeld_charge_e": 0.2, "Hirshfeld_spin": 0.9}, {"part": "NH2", "count": 1, "distances_Å": {"La–N": 2.355}, "Hirshfeld_charge_e": -0.38, "Hirshfeld_spin": 0.02}, {"part": "NMe2", "count": 2, "distances_Å": {"La–N": 2.34}, "Hirshfeld_charge_e": -0.41, "Hirshfeld_spin": 0.04}], "angles_degrees": {"N–La–N": [107, 108, 112]}, "zero_point_energy_eV": 4.981, "atoms_Å": "La 0.000 0.000 0.000; N 2.012 0.193 -1.209; H 2.180 0.706 -2.069; H 2.883 -0.283 -0.994; C -0.980 0.690 2.940; N 0.279 0.522 2.264; C 1.395 0.785 3.129; H -1.827 0.473 2.257; H -1.142 1.726 3.321; H -1.108 0.007 3.812; H 1.430 0.106 4.013; H 2.346 0.656 2.583; H 1.394 1.824 3.536; C -2.388 2.542 -0.370; N -1.497 1.550 -0.904; C -1.460 1.580 -2.343; H -3.444 2.404 -0.701; H -2.104 3.581 -0.663; H -2.388 2.510 0.734; H -0.754 0.818 -2.735; H -2.445 1.362 -2.816; H -1.121 2.560 -2.754"}}], "run_times": ["ωB97X-D3(BJ) relaxations of a neutral species, with its vibrations, and its single points in four functionals and with spin–orbit coupling, and its ions at that structure, its Hartree–Fock orbitals and its dipole in small fields, in PySCF, 3 runs (13 to 22 atoms): 888 to 1,851 s each on 8 vCPUs (AMD EPYC).", "CCSD(T) in a quadruple-zeta basis, in PySCF, 9 runs (19 to 22 atoms): 966 to 11,006 s each on 32 vCPUs (AMD EPYC, Intel Xeon).", "CCSD(T) in a quadruple-zeta basis, in PySCF, with no result as it ran out of memory, 3 runs: 7,970 to 12,201 s each on 32 vCPUs (AMD EPYC, Intel Xeon).", "CCSD(T) in a quadruple-zeta basis, in PySCF, 3 runs (22 atoms): 13,116 to 21,361 s each on 60 vCPUs (AMD EPYC, Intel Xeon).", "search over the ions' shapes, conformers and spins, with the learned potential OrbMol-v2, 5 runs (3 to 22 atoms): 16 to 118 s each on 4 vCPUs (AMD EPYC).", "ωB97X-D3(BJ) relaxations of a cation, with its vibrations, and its single points in four functionals and with spin–orbit coupling, in PySCF, 3 runs (13 to 22 atoms): 326 to 2,825 s each on 8 vCPUs (AMD EPYC, Intel Xeon).", "ωB97X-D3(BJ) relaxations of an anion, with its vibrations, and its single points in four functionals and with spin–orbit coupling, in PySCF, 3 runs (13 to 22 atoms): 1,118 to 2,425 s each on 8 vCPUs (AMD EPYC, Intel Xeon).", "ωB97X-D3(BJ) relaxations of a neutral species, with its vibrations, and its single points in four functionals and with spin–orbit coupling, and its ions at that structure, its Hartree–Fock orbitals and its dipole in small fields, in PySCF, 2 runs (3 to 9 atoms): 36 to 333 s each on 4 vCPUs (AMD EPYC).", "CCSD(T) in a quadruple-zeta basis, in PySCF, 6 runs (3 to 9 atoms): 9 to 250 s each on 4 vCPUs (AMD EPYC, Intel Xeon).", "ωB97X-D3(BJ) relaxations of a cation, with its vibrations, and its single points in four functionals and with spin–orbit coupling, in PySCF, 2 runs (3 to 9 atoms): 22 to 185 s each on 4 vCPUs (AMD EPYC, Intel Xeon).", "ωB97X-D3(BJ) relaxations of an anion, with its vibrations, and its single points in four functionals and with spin–orbit coupling, in PySCF, 2 runs (3 to 9 atoms): 26 to 236 s each on 4 vCPUs (AMD EPYC).", "search over shapes, conformers and spins, with the learned potential OrbMol-v2 (13 atoms): 45 s on 4 vCPUs (AMD EPYC).", "CCSD(T) in a quadruple-zeta basis, in PySCF, 6 runs (13 atoms): 238 to 2,601 s each on 16 vCPUs (AMD EPYC, Intel Xeon)."]}